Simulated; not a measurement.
{"formula": "Sc(TeO3)F", "space_group": "Pnna", "property": "point defect", "of": {"defect": "N on O's site", "site": ["O", "8e", 0.0455, 0.1606, 0.3508]}, "method": {"name": "DD-RSH-CAM supercell at one k-point, with the atoms held where r²SCAN left them after a search in PBEsol, and corrected for its size", "program": "VASP 6.6.1, with our DFT code for the band gap and the permittivities, and pydefect 0.10.1 for the correction", "known_error": "Four deep acceptors' levels were 0.4 to 1.2 eV deeper than measured."}, "notes": ["VASP then ran DD-RSH-CAM on four of the defect's structures and on the perfect cell, with the atoms held. Those are the states that were stable in r²SCAN or might become so, and the hybrid hasn't tested any other charge. The valence-band top is the perfect cell's highest level, moved by r²SCAN's step from its k-point to the true top, and the gap of 5.9 eV is DD-RSH-CAM's by our DFT code. These values leave out spin–orbit coupling, which narrows the ground state's gap by 0.02 eV. DD-RSH-CAM's share of exact exchange falls from 100% at short range to 27% at long range, which is the inverse of the crystal's electronic permittivity, and is half way between at 0.4 Å.", "Only the nearest neighbours are listed, so longer bonds may be left out.", "In our tests on nine oxides of Zn, Cd or main-group metals, DD-RSH-CAM's gap was always wider than the measured one, by 0.7 eV on average. So this gap may be too wide, and levels may lie nearer one edge or both than is given.", "The remaining notes are on the crystal's structure and ground state.", "The gap in r²SCAN is typically 20 to 30% too narrow, by our tests."], "caution": "Some of these results are doubtful; see the notes after them.", "values": {"host_band_gap_eV": 5.94, "stable_charges": [1, 0, -1], "transition_levels": [{"charges": "+1/0", "above_valence_band_eV": 1.99, "below_conduction_band_eV": 3.95}, {"charges": "0/-1", "above_valence_band_eV": 2.41, "below_conduction_band_eV": 3.53}]}, "structure": {"cell": {"a": 5.796, "b": 22.125, "c": 5.538}, "sites": [["Sc", "4c", 0.25, 0, 0.1776], ["Sc", "4d", 0.072, 0.25, 0.25], ["Te", "8e", 0.2067, 0.6076, 0.8046], ["O", "8e", 0.0455, 0.1606, 0.3508], ["O", "8e", 0.0561, 0.5505, 0.5948], ["O", "8e", 0.1367, 0.5608, 0.0749], ["F", "8e", 0.1849, 0.7315, 0.5019]], "relaxed_in": "r²SCAN", "starting_structure": "a measured one from the Crystallography Open Database"}, "ground_state": {"method": "r²SCAN", "program": "our DFT code", "energy_above_hull_meV_per_atom": 0, "magnetic_order": "none"}, "notes_on_the_results": {"notes": ["Charges from +1 to −1 were calculated, in a supercell of 192 atoms whose images lie 11.6 Å apart. There, at one mean-value k-point, away from Γ, VASP relaxed eleven defect structures with PBEsol, and then, with r²SCAN, the best at each charge that the defect held. A relaxation stops, often at its first step in the second functional, once it is predicted to gain under 4 meV more in the first or 8 meV in the second, and that gain is counted. One that runs out of steps may have up to 50 meV left. The size correction (after Kumagai and Oba) uses a static permittivity taken as 11.1 to 14.3 by axis. In our DFT code's perturbation theory with r²SCAN a polar vibration is too near zero in frequency to fix the permittivity, and that vibration is taken as real and very soft. Of three sites it is on the one that is lowest at a charge of −1, by 0.15 and 0.23 eV in PBEsol. Its other charges were started only there, and on another site its levels may differ.", "As the Fermi level rises through the gap, the defect's charge goes from +1 to 0, then −1. (+1/0) lies 1.99 eV above the valence-band top and 3.95 eV below the conduction-band bottom. (0/−1) lies 2.41 eV above the valence-band top and 3.53 eV below the conduction-band bottom.", "Counting from the valence-band top, the study from r²SCAN's energies, in HSE06's gap of 4.6 eV, has (+1/0) unsettled at 0.97 eV; (0/−1) at 1.68 eV. That puts (0/−1) 2.91 eV below HSE06's conduction-band bottom. That study's energy at a charge of 0 isn't plain r²SCAN's, whose self-interaction tends to spread a carrier. The trapped hole's energy is taken from its orbital, as calculated in the same structure without that carrier.", "At a charge of −1, it has 2 Te at 1.92 to 2.20 Å and 1 Sc at 2.09 Å, where O had 1 Te at 1.89 Å and 1 Sc at 2.06 Å. At a charge of 0, with one unpaired electron and 81% of the atoms' spin on one N, one O and one Te, it has 2 Te at 1.96 to 2.16 Å and 1 Sc at 2.18 Å, where O had 1 Te at 1.89 Å and 1 Sc at 2.06 Å, and lies 0.3 Å off the site. At a charge of +1, it has 2 Te at 1.98 Å and 1 Sc at 2.27 Å, where O had 1 Te at 1.89 Å and 1 Sc at 2.06 Å, and lies 0.4 Å off the site.", "With self-interaction taken out, the study in r²SCAN traps a hole 1.68 eV from the valence-band top, at a charge of 0. Methods can differ by half an eV or more on such a carrier, even on one structure."]}, "run_times": {"this_property": ["Our DFT code, r²SCAN DFPT permittivity and Born charges with their ground state (48 atoms, 18 k-points, further k-points of its own for the field's response): 89 s on 16 vCPUs (AMD EPYC).", "Our DFT code, RPA@r²SCAN dielectric matrix at one q-point with its ground state (48 atoms, 2 k-points, 2,962 empty bands, 100 eV screening cutoff): 5.6 min on 16 vCPUs (Intel Xeon).", "Our DFT code, DD-RSH-CAM single point (48 atoms, 12 k-points): 5.6 min on 32 vCPUs (Intel Xeon).", "Our DFT code, DD-RSH-CAM's screened stand-in single point with band energies (48 atoms, 12 k-points, bands at 1 k-point): 4.8 min on 32 vCPUs (Intel Xeon).", "Our DFT code, r²SCAN single point (48 atoms, 18 k-points): 24 s on 4 vCPUs (Intel Xeon).", "Our DFT code, HSE06 single point with band energies (48 atoms, 12 k-points, bands at 1 k-point): 3.4 min on 32 vCPUs (Intel Xeon).", "Our DFT code, r²SCAN single point with band energies (48 atoms, 30 k-points, bands at 4 k-points): 24 s on 16 vCPUs (Intel Xeon).", "Our DFT code, r²SCAN DFPT Γ-point phonons, permittivity and Born charges with their ground state (48 atoms, 18 k-points, further k-points of its own for the field's response): 3.6 min on 16 vCPUs (AMD EPYC).", "pydefect, finite-size charge corrections, 19 runs: 2 to 7 s each on 4 vCPUs, summing to 61 s.", "Its runs, timed or not, include those on the perfect crystal, and the semilocal search for the defect's structures."]}}